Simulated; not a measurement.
{"formula": "C12H14N2O4Zn", "space_group": "P-1", "property": "effective masses", "method": {"name": "r²SCAN+rVV10 without spin–orbit coupling or phonons, as the bare bands' conductivity masses, averaged over each edge's carriers at 300 K", "program": "The DFT code and BoltzTraP2 26.3.1"}, "notes": ["A carrier's mass is the harmonic mean over directions.", "The distance to the next band is the least at one k-point, among the states within 0.1 eV of the edge.", "A density-of-states mass gives the effective density of states at 300 K, and can lie under the conductivity mass where a band isn't parabolic.", "Coordinates of k are in the reciprocal axes of the conventional cell."], "caution": "The crystal's structure or ground state is in some doubt; see the notes after the results.", "structure": {"cell": {"a": 7.752, "b": 8.567, "c": 10.335, "alpha": 94.69, "beta": 103.7, "gamma": 109.71}, "sites": [["N", "2i", 0.1199, 0.3478, 0.4904], ["N", "2i", 0.2529, 0.4923, 0.5125], ["H", "2i", 0.0653, 0.2874, 0.8945], ["H", "2i", 0.0863, 0.0892, 0.9099], ["H", "2i", 0.0859, 0.5362, 0.2928], ["H", "2i", 0.1292, 0.8817, 0.0831], ["H", "2i", 0.1836, 1.0143, 0.2924], ["H", "2i", 0.1621, 0.5668, 0.9298], ["H", "2i", 0.2693, 0.4173, 0.1686], ["H", "2i", 0.3468, 0.8128, 0.4853], ["H", "2i", 0.3984, 0.045, 0.8088], ["H", "2i", 0.4071, 0.8548, 0.9792], ["H", "2i", 0.3972, 0.3285, 0.0895], ["H", "2i", 0.4061, 0.5355, 0.0669], ["H", "2i", 0.4045, 0.0893, 0.4986], ["H", "2i", 0.4585, 0.705, 0.406], ["Zn", "2i", 0.0829, 0.1673, 0.6039], ["C", "2i", 0.0152, 0.6967, 0.6367], ["C", "2i", 0.0201, 0.5908, 0.7321], ["C", "2i", 0.0119, 0.8482, 0.1293], ["C", "2i", 0.152, 0.8629, 0.6651], ["C", "2i", 0.1594, 0.6484, 0.8552], ["C", "2i", 0.2935, 0.9178, 0.7894], ["C", "2i", 0.2966, 0.8115, 0.8834], ["C", "2i", 0.3978, 0.5548, 0.6282], ["C", "2i", 0.4005, 0.4481, 0.1378], ["C", "2i", 0.4271, 0.4723, 0.7428], ["C", "2i", 0.4809, 0.7927, 0.4963], ["C", "2i", 0.4714, 0.2789, 0.3781], ["O", "2i", 0.0873, 0.8956, 0.2736], ["O", "2i", 0.1438, 0.9617, 0.5728], ["O", "2i", 0.3133, 0.329, 0.7483], ["O", "2i", 0.3249, 0.1961, 0.2851]], "relaxed_in": "r²SCAN+rVV10", "starting_structure": "a measured one from the Crystallography Open Database"}, "values": {"electron_mass_mₑ": 6.0, "electron_masses_by_direction_mₑ": {"at 2° from a": 2.5, "at 19° from the normal to the ac plane": 12, "at 16° from [01−1]": 39}, "electron_density_of_states_mass_mₑ": 5.7, "effective_density_of_conduction_states_at_300_K_per_cm3": 3.4e+20, "conduction_bottom_at": "zone-boundary point k = (0, 0.5, −0.5)", "distance_to_the_next_conduction_band_eV": 0.21, "hole_mass_mₑ": 6.5, "hole_masses_by_direction_mₑ": {"at 15° from [110]": 3.9, "at 3° from c": 7.5, "at 17° from [1−10]": 14}, "hole_density_of_states_mass_mₑ": 4.6, "effective_density_of_valence_states_at_300_K_per_cm3": 2.4e+20, "valence_top_at": "zone-boundary point k = (0, 0.5, −0.5)", "distance_to_the_next_valence_band_eV": 0.14}, "ground_state": {"method": "r²SCAN+rVV10", "program": "dft", "energy_above_hull_meV_per_atom": 227, "magnetic_order": "none"}, "notes_on_the_results": {"notes": ["The remaining notes are on the crystal's structure and ground state.", "Its volume ends 5% smaller than in the measured structure from which it began. The calculation leaves out thermal and zero-point expansion.", "In our tests on crystals of molecules, so narrow a gap in r²SCAN+rVV10 was typically 25 to 40% narrower than HSE06's, which may itself be too narrow."], "on_the_method": {"known_error": "We have no test on crystals of molecules or on bands as narrow as its electrons' and holes', whose masses depend strongly on the functional, and whose real carriers often hop as small polarons."}}, "run_times": {"this_property": ["r²SCAN+rVV10 single point with band energies, 5 runs (66 atoms, 18 k-points): from 17 s (bands at 14 k-points) to 2.2 min (bands at 320 k-points) on 16 vCPUs (Intel Xeon), summing to 5.8 min.", "BoltzTraP2, band interpolation and Boltzmann transport (66 atoms, 6 bands, 324 irreducible k-points): 4 s on 4 vCPUs (Intel Xeon).", "Together these used 93 vCPU-minutes."]}}